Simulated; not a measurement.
{"formula": "Mg6ZnCoO8", "space_group": "P4/mmm", "property": "relaxed structure and formation energy", "method": {"name": "r²SCAN+U (U = 2.3 eV on Co)", "program": "dft", "known_error": "On oxides and halides with a U in our tests, it missed measured formation enthalpies by 0.03 eV per atom and volumes by 1% on average. Its competing phases and elements may have used any of our builds. Put on one zero, their energies agreed within 0.13 meV per atom in nine of ten, but about one magnetic run in fifty ended in another state."}, "notes": ["A learned potential took the relaxation's first steps, and DFT finished it. No distortion of lower symmetry was looked for, except any that an order of spins or orbitals brings, so the crystal may be unstable against one.", "The hull is built from a list of measured and predicted phases of these elements, in the same method. Most of those were relaxed by a learned potential and then loosely by DFT, which in a few left the potential's cell as it was.", "The energies of the metals with a U, and of O₂, F₂ and Cl₂, each have a shift that is fitted to measured formation enthalpies.", "A label such as Mg1 counts that element's sites, in the structure's order.", "The formation energy is relative to hcp Mg, hcp Zn, Co's fitted energy and O₂'s fitted energy.", "Our list of phases has no other structure of this formula, so none was compared.", "The relaxed crystal is itself among the listed phases, one from the Materials Project.", "In our tests on oxides, the gap in r²SCAN with a U missed measured ones by 0.5 eV on average, and was about as often too wide as too narrow.", "r²SCAN+U can choose the wrong magnetic order, or give one to a crystal that really has none."], "caution": "Some of these results are doubtful; see the notes after them.", "structure": {"cell": {"a": 4.221, "c": 8.444}, "sites": [["Mg", "1a", 0, 0, 0], ["Mg", "1b", 0, 0, 0.5], ["Mg", "4i", 0, 0.5, 0.2501], ["Zn", "1c", 0.5, 0.5, 0], ["Co", "1d", 0.5, 0.5, 0.5], ["O", "2e", 0, 0.5, 0.5], ["O", "2f", 0, 0.5, 0], ["O", "2g", 0, 0, 0.2501], ["O", "2h", 0.5, 0.5, 0.25]], "relaxed_in": "r²SCAN+U (U = 2.3 eV on Co)", "before_relaxation": {"source": "a calculated one from the Materials Project", "space_group": "P4/mmm", "cell": {"a": 4.268, "c": 8.542}, "sites": [["Mg", "1a", 0, 0, 0], ["Mg", "1b", 0, 0, 0.5], ["Mg", "4i", 0, 0.5, 0.2508], ["Zn", "1c", 0.5, 0.5, 0], ["Co", "1d", 0.5, 0.5, 0.5], ["O", "2e", 0, 0.5, 0.5], ["O", "2f", 0, 0.5, 0], ["O", "2g", 0, 0, 0.2497], ["O", "2h", 0.5, 0.5, 0.2515]]}}, "values": {"formation_energy_eV_per_atom": -2.643, "energy_above_hull_meV_per_atom": 12, "band_gap_eV": 3.18, "density_g_per_cm3": 4.39, "volume_Å3_per_atom": 9.4, "magnetic_order": "antiferromagnetic", "kind_of_order_is_decided_in_this_method": true, "net_moment_μB_per_formula_unit": 0.0, "dimensions_of_bonding": 3, "is_polar": false, "nearest_neighbours_Å": {"Co–O": 2.11, "Mg–O": 2.11, "Zn–O": 2.11}, "neighbours": {"Mg1, Mg2 and Mg3": "6 O at 2.11 Å [MgO₆ octahedron]", "Zn": "6 O at 2.11 Å [ZnO₆ octahedron]", "Co": "6 O at 2.11 Å [CoO₆ octahedron]", "O1": "4 Mg at 2.11 Å and 2 Co at 2.11 Å", "O2": "4 Mg at 2.11 Å and 2 Zn at 2.11 Å", "O3": "6 Mg at 2.11 Å", "O4": "4 Mg at 2.11 Å, 1 Co at 2.11 Å and 1 Zn at 2.11 Å"}, "shortest_distances_of_other_pairs_Å": {"Mg–Mg": 2.98, "Mg–Co": 2.98, "Mg–Zn": 2.98}, "lowest_mixture_of_other_formulas": [{"formula": "Mg3CoO4", "space_group": "Pm-3m", "share_of_atoms": 0.5, "formation_energy_eV_per_atom": -2.597, "structure_is_from": "the Materials Project"}, {"formula": "MgO", "space_group": "Fm-3m", "share_of_atoms": 0.375, "formation_energy_eV_per_atom": -3.047, "structure_is_from": "the Materials Project"}, {"formula": "ZnO", "space_group": "P6_3mc", "share_of_atoms": 0.125, "formation_energy_eV_per_atom": -1.71, "structure_is_from": "the Materials Project"}], "energy_above_that_mixture_meV_per_atom": 12}, "notes_on_the_results": {"notes": ["Through its 6 O, Mg1 shares edges with 8 Mg and 4 Zn, and corners with 6 Mg (Mg–O–Mg 180°). Through its 6 O, Mg2 shares edges with 8 Mg and 4 Co, and corners with 6 Mg (Mg–O–Mg 180°). Through its 6 O, Mg3 shares edges with 8 Mg, 2 Zn and 2 Co, and corners with 6 Mg (Mg–O–Mg 180°). Through its 6 O, Zn shares edges with 12 Mg, and corners with 4 Zn (Zn–O–Zn 180°) and 2 Co. Through its 6 O, Co shares edges with 12 Mg, and corners with 2 Zn and 4 Co (Co–O–Co 180°).", "Occupations of the d shells' natural orbitals, out of 1 for each spin, with U = 2.3 eV on Co: Co, majority 1.00 × 3, 0.99 × 2 and minority 0.99 × 2, 0.14 × 2, 0.05.", "The electrons with a U may settle in several states, and this is the lowest that a search found in this cell. The orbitals with a U have less symmetry than the starting structure, and the atoms were free to follow.", "Whether the band gap is direct is left open, since the calculated cell, of 32 atoms, is nearly 16 copies of a smaller one, whose bands it folds together."]}, "run_times": {"relaxation_and_ground_state": ["The learned potential PET-OMat, first guess at the structure, which DFT may not use (16 atoms): 9 s on 4 vCPUs (AMD EPYC).", "r²SCAN+U single point, 3 runs (16 atoms, 64 k-points, spin-polarised): 19 to 27 s each on 4 vCPUs (AMD EPYC), summing to 73 s.", "r²SCAN+U search for the lowest filling of the orbitals, 2 runs (spin-polarised, light settings): 16 s (32 atoms, 8 k-points) and 2.1 min (16 atoms, 16 k-points) on 4 vCPUs (AMD EPYC).", "r²SCAN+U single point, 9 runs: from 9 s (16 atoms, 64 k-points, light settings) to 21 s (16 atoms, 64 k-points, spin-polarised) on 4 vCPUs (AMD EPYC), summing to 2.3 min.", "r²SCAN+U single point, 5 runs (32 atoms, spin-polarised, light settings): from 10 s (36 k-points) to 12 s (32 k-points) on 16 vCPUs (AMD EPYC), summing to 57 s.", "r²SCAN+U relaxation (16 atoms, 64 k-points, spin-polarised, 5 steps): 32 s on 4 vCPUs (AMD EPYC).", "r²SCAN+U relaxation, 3 runs (spin-polarised): from 16 s (16 atoms, 64 k-points, 4 steps) to 35 s (32 atoms, 140 k-points, 4 steps) on 16 vCPUs (AMD EPYC), summing to 70 s.", "r²SCAN+U single point with band energies, 2 runs (32 atoms, 140 k-points, spin-polarised): 29 s (bands at 36 k-points) and 41 s (bands at 98 k-points) on 16 vCPUs (AMD EPYC).", "Together these used 79 vCPU-minutes."]}}